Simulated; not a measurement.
{"formula": "Rb2O2", "space_group": "Immm", "property": "spin–orbit splittings at the band edges", "method": {"name": "r²SCAN with spin–orbit coupling", "program": "dft", "known_error": "In our tests on 11 semiconductors with no atom heavier than tellurium, r²SCAN's split-off energies were typically 5% under the measured ones (in Carrier and Wei, arXiv:cond-mat/0403409), while its gaps are usually too narrow, and its spin splittings have had only one test against measurement (Sakano et al., arXiv:1205.3005)."}, "notes": ["The bands, and so the gap, were made self-consistent with spin–orbit coupling, with no atom moved.", "The crystal has an inversion, which with time reversal keeps every level twofold, so no band's spins are split.", "Coordinates of k are in the reciprocal axes of the conventional cell.", "The remaining notes are on the crystal's structure and ground state.", "The gap in r²SCAN is typically 20 to 30% too narrow, by our tests."], "structure": {"cell": {"a": 4.178, "b": 5.993, "c": 7.061}, "sites": [["Rb", "4i", 0, 0, 0.2561], ["O", "4g", 0, 0.3744, 0]], "relaxed_in": "r²SCAN", "starting_structure": "a calculated one from the Materials Project"}, "values": {"r²SCAN_gap_without_the_coupling_eV": 2.26, "r²SCAN_gap_with_the_coupling_eV": 2.26, "valence_top_at": "Γ", "conduction_bottom_at": "near k = (0, 0.26, 0)", "valence_spin_splitting_meV": 0, "valence_spin_splitting_coefficient_α_eV_Å": 0, "conduction_spin_splitting_meV": 0, "conduction_spin_splitting_coefficient_α_eV_Å": 0}, "ground_state": {"method": "r²SCAN", "program": "dft", "energy_above_hull_meV_per_atom": 0, "magnetic_order": "none"}, "notes_on_the_results": {"notes": ["Without the coupling, neither edge is a threefold level that lies clear of the other bands, so no split-off energy is given."]}, "run_times": {"this_property": ["r²SCAN+SOC single point with band energies (4 atoms, 96 k-points, with a search for the band edges over many further k-points): 3 s on 16 vCPUs (AMD EPYC)."]}}